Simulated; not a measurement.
{"formula": "TlSeO2F", "space_group": "P2_1/m", "property": "effective masses", "method": {"name": "r²SCAN+rVV10 without spin–orbit coupling or phonons, as the bare bands' conductivity masses, averaged over each edge's carriers at 300 K", "program": "The DFT code and BoltzTraP2 26.3.1", "known_error": "In our tests against HSE06 with spin–orbit coupling, r²SCAN's mean masses were 8% off for the electrons of 12 semiconductors and 13% off for the holes of nine, which were mostly too light."}, "notes": ["The layers lie in the ab plane.", "A carrier's mass is the harmonic mean over directions.", "The distance to the next band is the least at one k-point, among the states within 0.1 eV of the edge.", "Spin–orbit coupling on its heavy atoms can change the masses markedly.", "Coordinates of k are in the reciprocal axes of the conventional cell.", "The remaining notes are on the crystal's structure and ground state.", "The gap in r²SCAN+rVV10 is typically 20 to 30% too narrow, by our tests."], "values": {"electron_mass_mₑ": 1.0, "electron_masses_by_direction_mₑ": {"along a": 0.43, "along b": 2.7, "normal to the ab plane": 4.4}, "electron_mass_within_layers_mₑ": 0.74, "electron_density_of_states_mass_mₑ": 2.4, "effective_density_of_conduction_states_at_300_K_per_cm3": 9.5e+19, "conduction_bottom_at": "near k = (0.5, 0.37, −0.5)", "distance_to_the_next_conduction_band_eV": 0.0, "hole_mass_mₑ": 1.8, "hole_masses_by_direction_mₑ": {"at 4° from [10−1]": 1.1, "along b": 2.5, "at 23° from the normal to the bc plane": 2.9}, "hole_mass_within_layers_mₑ": 2.1, "hole_density_of_states_mass_mₑ": 3.2, "effective_density_of_valence_states_at_300_K_per_cm3": 1.4e+20, "valence_top_at": "near k = (0.5, 0.37, 0)", "distance_to_the_next_valence_band_eV": 0.0}, "structure": {"cell": {"a": 4.549, "b": 6.083, "c": 7.159, "beta": 108.07}, "sites": [["Tl", "2e", 0.1952, 0.25, 0.334], ["Se", "2e", 0.3826, 0.25, 0.8589], ["O", "4f", 0.302, 0.0331, 0.7141], ["F", "2e", 0.8127, 0.25, 0.9035]], "relaxed_in": "r²SCAN+rVV10", "starting_structure": "a calculated one, made by putting other elements into a structure from the Materials Project or the Crystallography Open Database and relaxing it with the learned potential PET-OMat"}, "ground_state": {"method": "r²SCAN+rVV10", "program": "dft", "energy_above_hull_meV_per_atom": 2, "magnetic_order": "none"}, "run_times": {"this_property": ["r²SCAN+rVV10 single point with band energies, 5 runs (10 atoms, 60 k-points): from 6 s (bands at 84 k-points) to 27 s (bands at 320 k-points) on 16 vCPUs, summing to 56 s.", "r²SCAN+rVV10 single point with band energies (10 atoms, 60 k-points, bands at 2 k-points): 7 s on 4 vCPUs (AMD EPYC).", "BoltzTraP2, band interpolation and Boltzmann transport (10 atoms, 4 bands, 589 irreducible k-points): 4 s on 4 vCPUs (AMD EPYC).", "Together these used 16 vCPU-minutes."]}}